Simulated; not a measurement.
{"formula": "SrNi5P2", "space_group": "Immm", "property": "magnetic ground state among collinear orders", "method": {"name": "r²SCAN", "program": "dft", "known_error": "On metals of V to Ni other than oxides and halides in our tests, it told rightly whether a magnet has a net moment or is an antiferromagnet in 82 of 96, made strong magnets' net moments 14% too large on average, and gave moments to 13 of 22 that have no magnetic order. Its competing phases and elements may have used one too. Put on one zero, their energies agreed within 0.13 meV per atom in nine of ten, but about one magnetic run in fifty ended in another state."}, "notes": ["The moments are spins alone, and a site's is that within a sphere whose radius is about 0.4 of its atom's shortest bond.", "A label such as Ni1 counts that element's sites, in the structure's order.", "Moments that are too large can reverse the polarisation's sign, as they do in iron.", "In our tests r²SCAN made most magnetic metals' net moments too large, a few by over half. A weak moment can be several times too large, and even a large one may not be real."], "caution": "Some of these results are doubtful; see the notes after them.", "values": {"magnetic_order": "ferromagnetic", "kind_of_order_is_decided_in_this_method": false, "net_moment_μB_per_formula_unit": 0.42, "magnetisation_T": 0.045, "site_moments_μB": {"Ni1": 0.13, "Ni2": 0.08}, "spin_polarisation_at_fermi_level_percent": -13, "list_of_orders": [{"order": "parallel spins", "energy_meV_per_magnetic_atom": 0}, {"order": "no moments", "energy_meV_per_magnetic_atom": 0.6}]}, "structure": {"cell": {"a": 3.676, "b": 6.453, "c": 9.158}, "sites": [["Sr", "2a", 0, 0, 0], ["Ni", "2d", 0.5, 0, 0.5], ["Ni", "8l", 0, 0.1861, 0.3363], ["P", "4j", 0.5, 0, 0.2634]], "relaxed_in": "r²SCAN", "starting_structure": "a calculated one from the Alexandria database"}, "ground_state": {"method": "r²SCAN", "program": "dft", "energy_above_hull_meV_per_atom": 44}, "notes_on_the_results": {"notes": ["By their coarse meshes of k-points, the list's energies can be several meV off.", "The polarisation is averaged over about 0.1 eV, and is negative since it favours the minority spin.", "The magnetic order is undecided, since the lowest states are too close to rank with confidence. One of them has no moments, and the values are for another. DFT often gives a metal weak moments that the real one lacks, so this one's may not be real.", "This is the lowest state found from six collinear starts. The list's distances and energies, per Ni, are from rougher runs with fewer k-points, on the structure relaxed from parallel spins. With the full k-points, and relaxed only where that promised a gain, the best other state lies 0.5 meV per Ni higher."]}}